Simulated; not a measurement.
{"formula": "Sr2CoWO6", "space_group": "C2/m", "property": "electric field gradients and quadrupole couplings", "method": {"name": "r²SCAN+U (U = 2.3 eV on Co and 3 eV on W)", "program": "dft", "known_error": "In our tests on 74 crystals, none a known magnet or with a U, 83 quadrupole couplings lay typically 10% from the measured ones, but small ones can be far off, and in four salts with nearly degenerate d orbitals Fe's Mössbauer splittings were mostly 1.6 to 3 times too large."}, "notes": ["The gradients are for atoms at rest. Vzz is the tensor's principal value of largest size. A coupling is the size of eQVzz/h, for the isotope's tabulated quadrupole moment Q (Stone, IAEA, INDC(NDS)-0833, 2021). A site's number counts its element's sites in the structure's order.", "Spin–orbit coupling is left out, which can move the gradients at and beside W. In our tests it moved some heavy elements' by next to nothing, and Bi's in Bi₂Se₃ by over half.", "We haven't compared a gradient at W with measurement, so the known error doesn't cover it.", "The gradients are those of the magnetic state, whose order, uneven filling of the orbitals or slight distortion can give a site a gradient or an asymmetry that the structure's symmetry forbids. Where it makes a site's atoms differ, the largest is given. An NQR line leaves out the hyperfine field of that order, which would split it.", "The remaining notes are on the crystal's structure and ground state.", "A measured crystal that otherwise matches it is reported with a distortion to a lower symmetry, which the calculated one lacks.", "In our tests on oxides, the gap in r²SCAN with a U missed measured ones by 0.5 eV on average, and was about as often too wide as too narrow.", "r²SCAN+U can choose the wrong magnetic order, or give one to a crystal that really has none."], "caution": "The crystal's structure or ground state is in some doubt; see the notes after the results.", "structure": {"cell": {"a": 9.719, "b": 5.596, "c": 5.647, "beta": 125.54}, "sites": [["Sr", "4i", 0.2512, 0, 0.7467], ["Co", "2a", 0, 0, 0], ["W", "2d", 0, 0.5, 0.5], ["O", "4i", 0.2608, 0, 0.2042], ["O", "8j", 0.03, 0.2595, 0.2917]], "relaxed_in": "r²SCAN+U (U = 2.3 eV on Co and 3 eV on W)", "starting_structure": "a calculated one from the Materials Project"}, "values": {"sites": {"Sr": {"Vzz_1e21_V_per_m2": -2.68, "asymmetry": 0.59, "isotope": "87Sr", "quadrupole_coupling_size_MHz": 19.7, "highest_NQR_line_MHz": 3.19}, "Co": {"Vzz_1e21_V_per_m2": 10.4, "asymmetry": 0.04, "Vzz_axis": "at 53° to its shortest bond (to O)", "isotope": "59Co", "quadrupole_coupling_size_MHz": 105, "highest_NQR_line_MHz": 22.5}, "W": {"Vzz_1e21_V_per_m2": 2.55, "asymmetry": 0.5}, "O1": {"Vzz_1e21_V_per_m2": 2.6, "asymmetry": 0.28, "isotope": "17O", "quadrupole_coupling_size_MHz": 1.61, "highest_NQR_line_MHz": 0.475}, "O2": {"Vzz_1e21_V_per_m2": 2.54, "asymmetry": 0.17, "isotope": "17O", "quadrupole_coupling_size_MHz": 1.57, "highest_NQR_line_MHz": 0.468}}}, "ground_state": {"method": "r²SCAN+U", "program": "dft", "energy_above_hull_meV_per_atom": 0, "magnetic_order": "antiferromagnetic"}, "notes_on_the_results": {"notes": ["By Löwdin's projections, Co's d orbitals hold 7.21 electrons, and dxy + dx²−y² − (dxz + dyz)/2 − dz² is +0.40, with z along the axis of Vzz. These counts move charge from anions to cations, so they compare only between sites with like neighbours, and to about 0.03 electron. A positive imbalance makes Vzz more positive, but uneven p orbitals, which aren't counted, often outweigh it.", "The remaining notes are on the crystal's structure and ground state.", "The electrons with a U may settle in several states, and this is the lowest that a search found in this cell."]}, "run_times": {"this_property": ["r²SCAN+U single point with electric field gradients (20 atoms, 192 k-points, spin-polarised): 38 s on 16 vCPUs (AMD EPYC).", "r²SCAN+U single point (20 atoms, 192 k-points, spin-polarised): 41 s on 16 vCPUs (AMD EPYC).", "Together these used 21 vCPU-minutes."]}}